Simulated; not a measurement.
{"series": "Se on S in 2H-WS₂", "what_changes": "the dopant's concentration, and with it the shape of its ordered array", "about": "These values are gathered from the members' own records, and the series may have further members that aren't given here. A pair of members is compared in the methods that have both. The methods disagree on it if two put it in opposite orders, each by more than any stated margin, and it's otherwise too close to tell if one is within that margin. Signs are counted likewise. A percentage is null where the mean size is within the margin. Agreement between methods doesn't show that they're right.", "quantities": [{"quantity": "free electrons for each dopant, with holes negative", "methods_and_checks": ["Plane-wave PAW calculations in VASP 6.6.1 (our patched build) of ordered supercells with the undoped lattice, on r²SCAN's structures (with rVV10 in a layered host), with no spin–orbit coupling. Our own script unfolds their bands onto the host's."], "members": [{"member": "1% of the S sites (3.7×10²⁰ cm⁻³)", "r²SCAN": 0.0, "TASK": 0.0, "LAK": 0.0}, {"member": "2.08% of the S sites (7.7×10²⁰ cm⁻³)", "HSE06": 0.0, "r²SCAN": 0.0, "TASK": 0.0, "LAK": 0.0}, {"member": "6.25% of the S sites (2.3×10²¹ cm⁻³)", "HSE06": 0.0, "r²SCAN": 0.0, "TASK": 0.0, "LAK": 0.0}], "agreement": {"margin": 0.15, "all methods": {"on_each_member's_sign": {"agree": 0, "disagree": 0, "too_close_to_tell": 3}, "on_each_pair's_order": {"agree": 0, "disagree": 0, "too_close_to_tell": 3}}, "TASK against r²SCAN": {"on_each_member's_sign": {"agree": 0, "disagree": 0, "too_close_to_tell": 3}, "on_each_pair's_order": {"agree": 0, "disagree": 0, "too_close_to_tell": 3}, "mean_difference": 0.0, "mean_absolute_difference_as_percent_of_the_mean_size": null, "mean_absolute_difference_in_changes_between_members_as_percent_of_their_mean_size": null}, "LAK against r²SCAN": {"on_each_member's_sign": {"agree": 0, "disagree": 0, "too_close_to_tell": 3}, "on_each_pair's_order": {"agree": 0, "disagree": 0, "too_close_to_tell": 3}, "mean_difference": 0.0, "mean_absolute_difference_as_percent_of_the_mean_size": null, "mean_absolute_difference_in_changes_between_members_as_percent_of_their_mean_size": null}, "HSE06 against r²SCAN": {"on_each_member's_sign": {"agree": 0, "disagree": 0, "too_close_to_tell": 2}, "on_each_pair's_order": {"agree": 0, "disagree": 0, "too_close_to_tell": 1}, "mean_difference": 0.0, "mean_absolute_difference_as_percent_of_the_mean_size": null, "mean_absolute_difference_in_changes_between_members_as_percent_of_their_mean_size": null}}}, {"quantity": "the gap between the cell's own filled and empty bands, at the undoped lattice, in eV", "methods_and_checks": ["Plane-wave PAW calculations in VASP 6.6.1 (our patched build) of ordered supercells with the undoped lattice, on r²SCAN's structures (with rVV10 in a layered host), with no spin–orbit coupling. Our own script unfolds their bands onto the host's. It's over the k-points that were run, and counts the dopant's own bands. It's negative where they overlap, and isn't given where the carriers are clearly free or a band is partly filled."], "members": [{"member": "1% of the S sites (3.7×10²⁰ cm⁻³)", "r²SCAN": 1.146, "TASK": 1.37, "LAK": 1.189}, {"member": "2.08% of the S sites (7.7×10²⁰ cm⁻³)", "HSE06": 1.559, "r²SCAN": 1.134, "TASK": 1.356, "LAK": 1.177}, {"member": "6.25% of the S sites (2.3×10²¹ cm⁻³)", "HSE06": 1.528, "r²SCAN": 1.109, "TASK": 1.329, "LAK": 1.157}], "agreement": {"margin": 0.01, "all methods": {"on_each_member's_sign": {"agree": 3, "disagree": 0}, "on_each_pair's_order": {"agree": 3, "disagree": 0}}, "TASK against r²SCAN": {"on_each_member's_sign": {"agree": 3, "disagree": 0}, "on_each_pair's_order": {"agree": 3, "disagree": 0}, "mean_difference": 0.222, "mean_absolute_difference_as_percent_of_the_mean_size": 19.7, "mean_absolute_difference_in_changes_between_members_as_percent_of_their_mean_size": 10.8}, "LAK against r²SCAN": {"on_each_member's_sign": {"agree": 3, "disagree": 0}, "on_each_pair's_order": {"agree": 3, "disagree": 0}, "mean_difference": 0.0447, "mean_absolute_difference_as_percent_of_the_mean_size": 4.0, "mean_absolute_difference_in_changes_between_members_as_percent_of_their_mean_size": 13.5}, "HSE06 against r²SCAN": {"on_each_member's_sign": {"agree": 2, "disagree": 0}, "on_each_pair's_order": {"agree": 1, "disagree": 0}, "mean_difference": 0.422, "mean_absolute_difference_as_percent_of_the_mean_size": 37.6, "mean_absolute_difference_in_changes_between_members_as_percent_of_their_mean_size": 24.0}}}, {"quantity": "the change in the gap between the host's band edges, at the undoped lattice, in eV", "methods_and_checks": ["Plane-wave PAW calculations in VASP 6.6.1 (our patched build) of ordered supercells with the undoped lattice, on r²SCAN's structures (with rVV10 in a layered host), with no spin–orbit coupling. Our own script unfolds their bands onto the host's. None of these functionals has the carriers' dynamical screening, which narrows a real doped crystal's gap, and only the hybrid has part of their exchange. The gap's narrowing by carriers missed our check: for Si in β-Ga₂O₃ and Zn in GaAs, HSE06 gave only about 12% of that inferred from measurements, and the meta-GGAs about 5%. For 11 isovalent dopants in tetrahedral hosts and In₂O₃, HSE06's change of gap, with the lattice free, always had the measured sign, and a median error of 0.02 eV, or 18% (15 to 34% in the meta-GGAs). It missed our check on the differences between one host's dopants. The array's shape matters. For 147 dopants in two shapes of cell, scaled to one concentration, r²SCAN's change of gap differed by a median of 0.012 eV (28% of it), and for one in ten by over 0.04 eV, or more than its own size. The edges are the host's own, at Γ and at 0.53 of the way from Γ to K, and each is the mean of any states that the dopant splits, at one k-point of the cell. Its own states, a split-off one or another valley may lie further into the gap."], "members": [{"member": "1% of the S sites (3.7×10²⁰ cm⁻³)", "r²SCAN": -0.004, "TASK": -0.004, "LAK": -0.003}, {"member": "2.08% of the S sites (7.7×10²⁰ cm⁻³)", "HSE06": -0.011, "r²SCAN": -0.008, "TASK": -0.009, "LAK": -0.007}, {"member": "6.25% of the S sites (2.3×10²¹ cm⁻³)", "HSE06": -0.033, "r²SCAN": -0.026, "TASK": -0.03, "LAK": -0.022}], "agreement": {"margin": 0.01, "all methods": {"on_each_member's_sign": {"agree": 1, "disagree": 0, "too_close_to_tell": 2}, "on_each_pair's_order": {"agree": 2, "disagree": 0, "too_close_to_tell": 1}}, "TASK against r²SCAN": {"on_each_member's_sign": {"agree": 1, "disagree": 0, "too_close_to_tell": 2}, "on_each_pair's_order": {"agree": 2, "disagree": 0, "too_close_to_tell": 1}, "mean_difference": -0.00167, "mean_absolute_difference_as_percent_of_the_mean_size": 13.2, "mean_absolute_difference_in_changes_between_members_as_percent_of_their_mean_size": 18.2}, "LAK against r²SCAN": {"on_each_member's_sign": {"agree": 1, "disagree": 0, "too_close_to_tell": 2}, "on_each_pair's_order": {"agree": 2, "disagree": 0, "too_close_to_tell": 1}, "mean_difference": 0.002, "mean_absolute_difference_as_percent_of_the_mean_size": 15.8, "mean_absolute_difference_in_changes_between_members_as_percent_of_their_mean_size": 13.6}, "HSE06 against r²SCAN": {"on_each_member's_sign": {"agree": 1, "disagree": 0, "too_close_to_tell": 1}, "on_each_pair's_order": {"agree": 1, "disagree": 0}, "mean_difference": -0.005, "mean_absolute_difference_as_percent_of_the_mean_size": 29.4, "mean_absolute_difference_in_changes_between_members_as_percent_of_their_mean_size": 22.2}}}, {"quantity": "the change in the gap once the lattice is free, in eV", "methods_and_checks": ["Plane-wave PAW calculations in VASP 6.6.1 (our patched build) of ordered supercells with the undoped lattice, on r²SCAN's structures (with rVV10 in a layered host), with no spin–orbit coupling. Our own script unfolds their bands onto the host's. None of these functionals has the carriers' dynamical screening, which narrows a real doped crystal's gap, and only the hybrid has part of their exchange. The gap's narrowing by carriers missed our check: for Si in β-Ga₂O₃ and Zn in GaAs, HSE06 gave only about 12% of that inferred from measurements, and the meta-GGAs about 5%. For 11 isovalent dopants in tetrahedral hosts and In₂O₃, HSE06's change of gap, with the lattice free, always had the measured sign, and a median error of 0.02 eV, or 18% (15 to 34% in the meta-GGAs). It missed our check on the differences between one host's dopants. The array's shape matters. For 147 dopants in two shapes of cell, scaled to one concentration, r²SCAN's change of gap differed by a median of 0.012 eV (28% of it), and for one in ten by over 0.04 eV, or more than its own size. The edges are the host's own, at Γ and at 0.53 of the way from Γ to K, and each is the mean of any states that the dopant splits, at one k-point of the cell. Its own states, a split-off one or another valley may lie further into the gap. To that is added the undoped host's change of gap, in r²SCAN+rVV10, under the strain that would free the doped cell."], "members": [{"member": "1% of the S sites (3.7×10²⁰ cm⁻³)", "r²SCAN": 0.0, "TASK": 0.0, "LAK": 0.001}, {"member": "2.08% of the S sites (7.7×10²⁰ cm⁻³)", "HSE06": -0.002, "r²SCAN": 0.001, "TASK": -0.001, "LAK": 0.002}, {"member": "6.25% of the S sites (2.3×10²¹ cm⁻³)", "HSE06": -0.008, "r²SCAN": -0.001, "TASK": -0.005, "LAK": 0.003}], "agreement": {"margin": 0.01, "all methods": {"on_each_member's_sign": {"agree": 0, "disagree": 0, "too_close_to_tell": 3}, "on_each_pair's_order": {"agree": 0, "disagree": 0, "too_close_to_tell": 3}}, "TASK against r²SCAN": {"on_each_member's_sign": {"agree": 0, "disagree": 0, "too_close_to_tell": 3}, "on_each_pair's_order": {"agree": 0, "disagree": 0, "too_close_to_tell": 3}, "mean_difference": -0.002, "mean_absolute_difference_as_percent_of_the_mean_size": null, "mean_absolute_difference_in_changes_between_members_as_percent_of_their_mean_size": null}, "LAK against r²SCAN": {"on_each_member's_sign": {"agree": 0, "disagree": 0, "too_close_to_tell": 3}, "on_each_pair's_order": {"agree": 0, "disagree": 0, "too_close_to_tell": 3}, "mean_difference": 0.002, "mean_absolute_difference_as_percent_of_the_mean_size": null, "mean_absolute_difference_in_changes_between_members_as_percent_of_their_mean_size": null}, "HSE06 against r²SCAN": {"on_each_member's_sign": {"agree": 0, "disagree": 0, "too_close_to_tell": 2}, "on_each_pair's_order": {"agree": 0, "disagree": 0, "too_close_to_tell": 1}, "mean_difference": -0.005, "mean_absolute_difference_as_percent_of_the_mean_size": null, "mean_absolute_difference_in_changes_between_members_as_percent_of_their_mean_size": null}}}, {"quantity": "the lattice's mean linear strain over the dopants' density, in Å³", "methods_and_checks": ["r²SCAN+rVV10 in VASP 6.6.1 (our patched build): the stress of an ordered supercell, relaxed at the undoped lattice, over the host's stiffness. Against measured lattices, for 17 dopants in Si, Ge, diamond, GaAs, GaSb and two oxides, the median error in the strain over the dopants' density was 0.25 Å³, or 9%, with every sign right, which passed our check. In those oxides, Nb's in SrTiO₃ was 1% too large, and Sn's in In₂O₃ 37% too small. It has no layered host."], "members": [{"member": "1% of the S sites (3.7×10²⁰ cm⁻³)", "r²SCAN+rVV10": 1.48}, {"member": "2.08% of the S sites (7.7×10²⁰ cm⁻³)", "r²SCAN+rVV10": 1.49}, {"member": "6.25% of the S sites (2.3×10²¹ cm⁻³)", "r²SCAN+rVV10": 1.44}]}, {"quantity": "the strain across c over the dopants' density, in Å³", "methods_and_checks": ["r²SCAN+rVV10 in VASP 6.6.1 (our patched build): the stress of an ordered supercell, relaxed at the undoped lattice, over the host's stiffness. Against measured lattices, for 17 dopants in Si, Ge, diamond, GaAs, GaSb and two oxides, the median error in the strain over the dopants' density was 0.25 Å³, or 9%, with every sign right, which passed our check. In those oxides, Nb's in SrTiO₃ was 1% too large, and Sn's in In₂O₃ 37% too small. It has no layered host."], "members": [{"member": "1% of the S sites (3.7×10²⁰ cm⁻³)", "r²SCAN+rVV10": 1.01}, {"member": "2.08% of the S sites (7.7×10²⁰ cm⁻³)", "r²SCAN+rVV10": 1.0}, {"member": "6.25% of the S sites (2.3×10²¹ cm⁻³)", "r²SCAN+rVV10": 1.0}]}, {"quantity": "the strain along c over the dopants' density, in Å³", "methods_and_checks": ["r²SCAN+rVV10 in VASP 6.6.1 (our patched build): the stress of an ordered supercell, relaxed at the undoped lattice, over the host's stiffness. Against measured lattices, for 17 dopants in Si, Ge, diamond, GaAs, GaSb and two oxides, the median error in the strain over the dopants' density was 0.25 Å³, or 9%, with every sign right, which passed our check. In those oxides, Nb's in SrTiO₃ was 1% too large, and Sn's in In₂O₃ 37% too small. It has no layered host."], "members": [{"member": "1% of the S sites (3.7×10²⁰ cm⁻³)", "r²SCAN+rVV10": 2.44}, {"member": "2.08% of the S sites (7.7×10²⁰ cm⁻³)", "r²SCAN+rVV10": 2.46}, {"member": "6.25% of the S sites (2.3×10²¹ cm⁻³)", "r²SCAN+rVV10": 2.31}]}]}